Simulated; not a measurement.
{"formula": "NiMnO(BO3)", "space_group": "Pc", "property": "orbital make-up of the electronic states", "method": {"name": "r²SCAN+U (U = 2.4 eV on Ni and 1.7 eV on Mn), with Löwdin's projections of the states", "program": "our DFT code", "known_error": "In our tests on eleven compounds of Cr to Ni, VASP's U, which acts on other orbitals than our DFT code's, gave the d states 1 to 9 points more of the valence edge, in one made the lowest empty state another band's, and moved the d states' centre up by up to 0.4 eV and the anion's p down by up to 0.6 in the five where those were compared, while another choice of orbitals often changes a share by 10 to 60% of itself."}, "notes": ["Our DFT code projects the states on free atoms' orbitals, made orthogonal by Löwdin's method, and our own script averages over energy, so counts and shares are approximate.", "A shell's centre is the mean energy of the middle 80% of its filled states, over all its element's atoms, and its marks are the means around their 10% and 90% points. Its count includes its share of the bonds, so a formally empty shell has one too.", "What a shell has below the lowest energy that is counted, as in the 2s bands of N, O and F, is left out, so its count can be short.", "Energies are from the valence-band top, and states are counted down to −12 eV. A shell may have gaps between its marks, so its centre is a mean and needn't be a level. Weight in a distant band can pull a mark far out, and the centre too.", "The U lowers the filled states of the shell that it acts on and raises the empty ones, so these figures depend on its size.", "The shares of the highest filled and the lowest empty state are means over any states that are degenerate with them. Those within 0.3 eV can differ, since a flatter band nearby can outweigh that state.", "The rest of the states lies in shells that aren't named, such as most elements' outer s, or in no orbital, as between the atoms. Most metals' empty p shells aren't projected on, so their neighbours' counts and shares take in part of that weight.", "The remaining notes are on the crystal's structure and ground state.", "In our tests on oxides, the gap in r²SCAN with a U missed measured ones by 0.5 eV on average, and was about as often too wide as too narrow.", "r²SCAN+U can choose the wrong magnetic order, or give one to a crystal that really has none."], "caution": "The crystal's structure or ground state is in some doubt; see the notes after the results.", "structure": {"cell": {"a": 3.145, "b": 9.246, "c": 9.207, "beta": 92.96}, "sites": [["Ni", "2a", 0, 0.0518, 0], ["Ni", "2a", 0.0139, 0.3165, 0.5122], ["Mn", "2a", 0.5036, 0.4465, 0.784], ["Mn", "2a", 0.5066, 0.1802, 0.2734], ["B", "2a", 0.0348, 0.3711, 0.0535], ["B", "2a", 0.5128, 0.1297, 0.7361], ["O", "2a", 0.0646, 0.4981, 0.1332], ["O", "2a", 0.0682, 0.2403, 0.1222], ["O", "2a", 0.4836, 0.1233, 0.8806], ["O", "2a", 0.5033, 0.3702, 0.3727], ["O", "2a", 0.5252, 0.2634, 0.6637], ["O", "2a", 0.5284, 0.0031, 0.6536], ["O", "2a", 0.9716, 0.3806, 0.9065], ["O", "2a", 0.9755, 0.135, 0.3966]], "relaxed_in": "r²SCAN+U (U = 2.4 eV on Ni and 1.7 eV on Mn)", "starting_structure": "a guess, made by putting other elements into another crystal's structure, and relaxing or resizing it with learned potentials"}, "values": {"filled_shells": {"Ni 3d": {"electrons_per_atom": 8.2, "centre_eV": -3.19, "lower_mark_eV": -6.0, "upper_mark_eV": -1.6}, "Mn 3d": {"electrons_per_atom": 4.9, "centre_eV": -4.19, "lower_mark_eV": -6.7, "upper_mark_eV": -1.7}, "B 2p": {"electrons_per_atom": 1.0, "centre_eV": -6.21, "lower_mark_eV": -7.7, "upper_mark_eV": -3.3}, "O 2p": {"electrons_per_atom": 5.1, "centre_eV": -4.44, "lower_mark_eV": -7.6, "upper_mark_eV": -1.5}}, "shares_within_0.3_eV_of_the_valence_band_top_percent": {"O 2p": 55, "Mn 3d": 33, "Ni 3d": 8, "the rest": 4}, "shares_within_0.3_eV_of_the_conduction_band_bottom_percent": {"Mn 3d": 54, "O 2p": 34, "Ni 3d": 3, "B 2p": 2, "the rest": 7}, "shares_of_the_highest_filled_state_percent": {"O 2p": 54, "Mn 3d": 35, "Ni 3d": 7, "the rest": 4}, "shares_of_the_lowest_empty_state_percent": {"Mn 3d": 55, "O 2p": 32, "B 2p": 3, "Ni 3d": 2, "the rest": 7}}, "ground_state": {"method": "r²SCAN+U", "program": "our DFT code", "energy_above_hull_meV_per_atom": 8, "magnetic_order": "antiferromagnetic"}, "notes_on_the_results": {"notes": ["The remaining notes are on the crystal's structure and ground state.", "The electrons with a U may settle in several states, and this is the lowest that a search found in this cell."]}, "run_times": {"this_property": ["Our DFT code, r²SCAN+U single point with density of states (56 atoms, 108 k-points, 324-point k-mesh for the density of states, spin-polarised): 22 min on 16 vCPUs (AMD EPYC)."]}}